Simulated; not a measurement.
{"formula": "Zn2GeAs3", "space_group": "Cc", "property": "orbital make-up of the electronic states", "method": {"name": "r²SCAN, with Löwdin's projections of the states", "program": "our DFT code", "known_error": "In our tests on 61 crystals, our DFT code and VASP agreed within 0.05 eV on a centre and 1 point on a share nine times in ten, but another choice of orbitals often changes a share by 10 to 60% of itself, and typically moves a centre by 0.1 eV, or by 0.3 for an early metal's d and 0.7 for a metal's p."}, "notes": ["Our DFT code projects the states on free atoms' orbitals, made orthogonal by Löwdin's method, and our own script averages over energy, so counts and shares are approximate.", "A shell's centre is the mean energy of the middle 80% of its filled states, over all its element's atoms, and its marks are the means around their 10% and 90% points. Its count includes its share of the bonds, so a formally empty shell has one too.", "In our tests against measurement (in arXiv:1505.05245 and arXiv:2007.11150), r²SCAN put the d states of Zn and Cd 1.6 to 3.2 eV too high.", "Energies are from the Fermi level, and states are counted down to −17 eV. A shell may have gaps between its marks, so its centre is a mean and needn't be a level. Weight in a distant band can pull a mark far out, and the centre too.", "Densities of states are of both spins, and are converged to about 5%, except beside narrow peaks and in dips. Those at the Fermi level are averaged over about 0.1 eV, so beside a steep edge they take in its tail.", "The rest of the states lies in shells that aren't named, such as most elements' outer s, or in no orbital, as between the atoms. Most metals' empty p shells aren't projected on, so their neighbours' counts and shares take in part of that weight."], "structure": {"cell": {"a": 6.929, "b": 12.002, "c": 6.826, "beta": 109.23}, "sites": [["Zn", "4a", 0, 0.0828, 0], ["Zn", "4a", 0.0071, 0.2507, 0.5], ["Ge", "4a", 0.0109, 0.4163, 0.0059], ["As", "4a", 0.3761, 0.083, 0.125], ["As", "4a", 0.3795, 0.2491, 0.6216], ["As", "4a", 0.3806, 0.4151, 0.1223]], "relaxed_in": "r²SCAN", "starting_structure": "a calculated one from the Alexandria database"}, "values": {"filled_shells": {"Zn 3d": {"electrons_per_atom": 10.0, "centre_eV": -6.75, "lower_mark_eV": -7.0, "upper_mark_eV": -6.4}, "Ge 4s": {"electrons_per_atom": 1.3, "centre_eV": -9.17, "lower_mark_eV": -12.6, "upper_mark_eV": -5.3}, "Ge 4p": {"electrons_per_atom": 2.4, "centre_eV": null, "lower_mark_eV": null, "upper_mark_eV": -1.5}, "As 4s": {"electrons_per_atom": 1.7, "centre_eV": -10.55, "lower_mark_eV": -12.3, "upper_mark_eV": -4.8}, "As 4p": {"electrons_per_atom": 4.0, "centre_eV": -2.48, "lower_mark_eV": -6.1, "upper_mark_eV": -0.5}}, "states_at_the_fermi_level_per_eV_per_atom": 0.36, "mean_states_per_eV_per_atom_in_ranges_from_the_fermi_level": {"−1.5 to 0 eV": 0.55, "−0.3 to 0 eV": 0.41, "0 to 0.3 eV": 0.33, "0 to 1.5 eV": 0.11}, "shares_at_the_fermi_level_percent": {"As 4p": 86, "Zn 3d": 4, "Ge 4p": 3, "As 4s": 1, "the rest": 6}, "states_at_the_fermi_level_per_eV_per_atom_of_its_element": {"Zn 3d": 0.038, "Ge 4s": 0.009, "Ge 4p": 0.06, "As 4s": 0.008, "As 4p": 0.62}}, "ground_state": {"method": "r²SCAN", "program": "our DFT code", "energy_above_hull_meV_per_atom": 60, "magnetic_order": "none"}, "notes_on_the_results": {"notes": ["Part of Ge 4p lies far down, among the s bands, which pull its lower mark down to −11.0 eV, and can pull its centre too, which comes out at −4.50 eV, so neither is given as a value.", "Within 1.5 eV of the Fermi level the density of states, per eV and atom and averaged over about 0.1 eV, is highest (0.68) at −1.35 eV. Within 1.5 eV of the Fermi level it is lowest (0.000) at +1.35 eV."]}, "run_times": {"this_property": ["Our DFT code, r²SCAN single point with density of states (12 atoms, 6×6×6 k-mesh, 1,440-point k-mesh for the density of states): 1.8 min on 16 vCPUs (AMD EPYC)."]}}